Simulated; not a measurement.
{"formula": "ZrAu2", "space_group": "I4/mmm", "property": "relaxed structure and ground state", "method": {"name": "revPBE", "program": "dft", "in_general": "The crystal is relaxed with density functional theory in a plane-wave PAW code, using revPBE, a GGA functional, with spin. DFT starts from a learned potential's guess (PET-MAD or PET-OMat) where that lies near the starting structure, and from the starting structure too where the guess goes far. A few collinear magnetic orders are tried wherever a moment survives, and the relaxation keeps the starting symmetry unless such an order lowers it. All this is at 0 K, for perfectly ordered crystals, without zero-point energy, spin–orbit coupling, a Hubbard U or long-range dispersion forces."}, "caution": "Some of these results are doubtful; see the notes after them.", "structure": {"cell": {"a": 3.616, "c": 8.896}, "sites": [["Zr", "2a", 0, 0, 0], ["Au", "4e", 0, 0, 0.3324]], "relaxed_in": "revPBE", "starting_structure": "a calculated one from the Materials Project", "before_relaxation": {"space_group": "I4/mmm", "cell": {"a": 3.57, "c": 8.831}, "sites": [["Zr", "2a", 0, 0, 0], ["Au", "4e", 0, 0, 0.3317]]}}, "values": {"volume_Å3_per_atom": 19.39, "density_g_per_cm3": 13.85, "formation_energy_eV_per_atom": -0.589, "band_gap_eV": 0.0, "magnetic_order": "ferromagnetic", "net_spin_moment_μB_per_formula_unit": 0.2, "largest_atomic_spin_moment_μB": 0.12}, "notes_on_the_results": {"notes": ["Relaxed ZrAu₂: space group I4/mmm, 3 atoms in the primitive cell, 19.39 Å³ per atom, 13.85 g/cm³", "Neighbours: Zr has 10 Au at 2.96 Å and 4 Zr at 3.62 Å. Au has 5 Au (4 at 2.95 and 1 at 2.98 Å) and 5 Zr at 2.96 Å.", "Formation energy: −0.589 eV per atom, from hcp Zr (space group P6_3/mmc) and fcc Au (space group Fm-3m).", "Magnetism: undecided, since the lowest states are too close to rank with confidence. The results here are for one of them, which is ferromagnetic, with a net moment of 0.20 μB per formula unit (μ₀M = 0.039 T). The moments within atomic spheres, whose radii are about 0.4 of each atom's shortest bond and so grow with it, are Zr 0.12 μB. DFT often gives a metal weak moments that the real one lacks, so these may not be real.", "No state is clearly lower than this one, of those found from six collinear starts. On the structure relaxed from parallel spins, rougher runs with fewer k-points give the states these energies in meV per Zr: parallel, −0.8; no moments, 0. With each relaxed and with the full k-points, the best other state lies 2.4 meV per Zr higher. One rougher run, whose opposed spins are slight within the atomic spheres, ended 2.6 meV per Zr below parallel spins, and isn't counted among the other states.", "Band gap (revPBE): none, so it is a metal. The density of states at the Fermi level, averaged over about 0.1 eV, is 0.51 per eV per atom. Its spin polarisation is 13%, in favour of the majority spin."]}, "run_times": {"this_calculation": ["revPBE single point, 8 runs: from 4 s (3 atoms, 147 k-points, spin-polarised) to 71 s (6 atoms, 288 k-points, spin-polarised, light settings) on 4 vCPUs (AMD EPYC), summing to 2.3 min.", "revPBE relaxation, 2 runs (3 atoms): 6 s (600 k-points, 6 steps) and 11 s (3,888 k-points, 4 steps) on 4 vCPUs (AMD EPYC).", "revPBE relaxation (3 atoms, 3,888 k-points, spin-polarised, 4 steps): 32 s on 16 vCPUs (Intel Xeon).", "revPBE single point with band energies (3 atoms, 3,888 k-points, bands at 336 k-points, spin-polarised): 34 s on 4 vCPUs (AMD EPYC).", "Together these used 21 vCPU-minutes."]}}